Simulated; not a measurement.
{"formula": "Y2Ru2In", "space_group": "Immm", "property": "surface energy and work function", "of": {"face": "(1 0 1)", "terminations": ["In, with Y at 0.81 Å beneath it as cut", "Y, with 2 Ru at 1.14 Å beneath it as cut"]}, "method": {"name": "r²SCAN on a slab", "program": "dft", "known_error": "In our r²SCAN tests, work functions were 0.2 eV too low on average and up to 0.7 (37 faces of 16 crystals), and five elements' mean surface energies within 21% of measurement; compounds' are untested."}, "notes": ["The surface stress is rough: in our test on one face of a metal, it went from 0.8 to 1.9 N/m with the mesh and the thickness.", "The cut breaks 14.6 Y–In (3.29 to 3.38 Å), 14.6 Y–Ru (3.07 Å), 11.0 Y–Y (3.48 to 3.71 Å) and 7.3 Ru–In (2.78 Å) bonds per nm², for the two new faces together.", "The slab's two sides differ, so its energy and stress are their means, and any pair of numbers is in the order of the terminations.", "The slab is bare and stoichiometric. A learned potential (PET-OMat) chose its cut and starting positions, from which r²SCAN relaxed it, with its middle held. A reconstruction may have been missed, and no other thickness was tried."], "structure": {"cell": {"a": 4.43, "b": 5.788, "c": 8.357}, "sites": [["Y", "4i", 0, 0, 0.2919], ["Ru", "4g", 0, 0.2909, 0], ["In", "2b", 0, 0.5, 0.5]], "relaxed_in": "r²SCAN", "starting_structure": "a calculated one from the Open Quantum Materials Database", "slab": {"atoms": 20, "thickness_A": 15.7, "surface_cell": {"a": 5.54, "b": 5.54, "gamma": 117.1}}}, "values": {"mean_surface_energy_J_per_m2": 1.55, "work_function_eV": [3.86, 2.75], "mean_tensile_surface_stress_averaged_over_directions_N_per_m": 2.2, "outer_atoms_move_out_from_slab_middle_A": [{"In": -0.14}, {"Y": -0.1}]}, "ground_state": {"method": "r²SCAN", "program": "dft", "energy_above_hull_meV_per_atom": 25, "magnetic_order": "none"}, "notes_on_the_results": {"notes": ["Another cut of this face gives 1.52 J/m²."]}, "run_times": {"this_property": ["The learned potential PET-OMat, first guess at the structure, which DFT may not use (5 atoms): 9 s on 4 vCPUs (AMD EPYC).", "The learned potential PET-OMat, screening and relaxations of candidate slabs, 3 runs (at most 112 atoms): from 23 s (1 face) to 2.3 min (12 faces) on 16 vCPUs, summing to 3.3 min.", "r²SCAN relaxation in a fixed cell, 5 runs (cell with vacuum, 5 steps): from 28 s (20 atoms, 63 k-points) to 3.1 min (40 atoms, 28 k-points) on 16 vCPUs (Intel Xeon), summing to 6.3 min.", "r²SCAN single point, 8 runs: from 27 s (5 atoms, 2,366 k-points) to 1.9 min (40 atoms, 60 k-points, cell with vacuum) on 16 vCPUs (Intel Xeon), summing to 8.5 min.", "r²SCAN single point, 2 runs (5 atoms): 86 s (1,700 k-points) and 3.1 min (2,080 k-points) on 4 vCPUs (Intel Xeon).", "Together these used 5.1 vCPU-hours.", "These runs were for 5 cuts of its faces together."]}}